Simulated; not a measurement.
{"formula": "Cs4Os2OCl10", "space_group": "Pbca", "property": "effective masses", "method": {"name": "r²SCAN+rVV10 without spin–orbit coupling or phonons, as the bare bands' conductivity masses, averaged over each edge's carriers at 300 K", "program": "The DFT code and BoltzTraP2 26.3.1"}, "notes": ["A carrier's mass is the harmonic mean over directions.", "The distance to the next band is the least at one k-point, among the states within 0.1 eV of the edge.", "A density-of-states mass gives the effective density of states at 300 K, and can lie under the conductivity mass where a band isn't parabolic.", "Spin–orbit coupling on its heavy atoms can change the masses markedly.", "Values are capped at 50 mₑ. A heavier mass is only rough, and the interpolation's noise can make it far too light.", "The remaining notes are on the crystal's structure and ground state.", "With spin–orbit coupling a gap in r²SCAN+rVV10 is usually too narrow, so it needn't be nearer the real one than the gap without."], "caution": "Some of these results are doubtful; see the notes after them.", "structure": {"cell": {"a": 11.476, "b": 13.831, "c": 12.511}, "sites": [["Cs", "8c", 0.0203, 0.1455, 0.2755], ["Cs", "8c", 0.2129, 0.637, 0.8972], ["Os", "8c", 0.0913, 0.5926, 0.5565], ["O", "4a", 0, 0, 0], ["Cl", "8c", 0.0177, 0.0967, 0.7812], ["Cl", "8c", 0.028, 0.2193, 0.0121], ["Cl", "8c", 0.2088, 0.7156, 0.6308], ["Cl", "8c", 0.2101, 0.6041, 0.4012], ["Cl", "8c", 0.2252, 0.0179, 0.1342]], "relaxed_in": "r²SCAN+rVV10", "starting_structure": "a calculated one from the Materials Project"}, "values": {"electron_mass_mₑ": 28, "electron_masses_by_direction_mₑ": {"along b": 18, "along a": 21, "along c": "over 50"}, "electron_density_of_states_mass_mₑ": 20, "effective_density_of_conduction_states_at_300_K_per_cm3": 2.2e+21, "conduction_bottom_at": "Γ", "distance_to_the_next_conduction_band_eV": 0.0, "hole_mass_mₑ": 28, "hole_masses_by_direction_mₑ": {"along b": 23, "along a": 27, "along c": 40}, "hole_density_of_states_mass_mₑ": 9.8, "effective_density_of_valence_states_at_300_K_per_cm3": 7.7e+20, "valence_top_at": "Γ", "distance_to_the_next_valence_band_eV": 0.0}, "ground_state": {"method": "r²SCAN+rVV10", "program": "dft", "energy_above_hull_meV_per_atom": 12, "magnetic_order": "none"}, "notes_on_the_results": {"notes": ["Electrons, whose edge lies at Γ: 18.3 mₑ along b, 20.9 along a and 220 along c, with a harmonic mean of 28.0. Their density-of-states mass, with all bands and valleys, is 19.9 mₑ. Two bands meet at the edge, to within 5 meV.", "The interpolation failed our checks on a uniform k-mesh of 36 points, so these masses are from one of 96, with any finer points near the band edges.", "The remaining notes are on the crystal's structure and ground state.", "The ground state's band edges weren't searched for again with spin–orbit coupling, so its gap with that may be too wide.", "At its size, the gap in r²SCAN+rVV10 is typically 20 to 40% too narrow, by our tests, and can be under half the real one."], "on_the_method": {"known_error": "We have no test on bands as narrow as its electrons' and holes', whose masses depend strongly on the functional, and whose real carriers often hop as small polarons."}}, "run_times": {"this_property": ["r²SCAN+rVV10 single point with band energies, 10 runs (68 atoms, 8 k-points): from 15 s (bands at 1 k-point) to 6.3 min (bands at 320 k-points) on 16 vCPUs (AMD EPYC), summing to 30 min.", "BoltzTraP2, band interpolation and Boltzmann transport, 2 runs (68 atoms, 24 bands): 4 s (45 irreducible k-points) and 4 s (226 irreducible k-points) on 4 vCPUs (AMD EPYC).", "Together these used 8.0 vCPU-hours."]}}